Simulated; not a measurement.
{"formula": "Ti7SiN8", "space_group": "Fm-3m", "property": "orbital make-up of the electronic states", "method": {"name": "r²SCAN, with Löwdin's projections of the states", "program": "our DFT code", "known_error": "In our tests on 61 crystals, our DFT code and VASP agreed within 0.05 eV on a centre and 1 point on a share nine times in ten, but another choice of orbitals often changes a share by 10 to 60% of itself, and typically moves a centre by 0.1 eV, or by 0.3 for an early metal's d and 0.7 for a metal's p."}, "notes": ["Our DFT code projects the states on free atoms' orbitals, made orthogonal by Löwdin's method, and our own script averages over energy, so counts and shares are approximate.", "A shell's centre is the mean energy of the middle 80% of its filled states, over all its element's atoms, and its marks are the means around their 10% and 90% points. Its count includes its share of the bonds, so a formally empty shell has one too.", "What a shell has below the lowest energy that is counted, as in the 2s bands of N, O and F, is left out, so its count can be short.", "Energies are from the Fermi level, and states are counted down to −12 eV. A shell may have gaps between its marks, so its centre is a mean and needn't be a level. Weight in a distant band can pull a mark far out, and the centre too.", "Densities of states are of both spins, and are converged to about 5%, except beside narrow peaks and in dips. Those at the Fermi level are averaged over about 0.1 eV, so beside a steep edge they take in its tail.", "The rest of the states lies in shells that aren't named, such as most elements' outer s, or in no orbital, as between the atoms. Most metals' empty p shells aren't projected on, so their neighbours' counts and shares take in part of that weight."], "values": {"filled_shells": {"Ti 3d": {"electrons_per_atom": 2.5, "centre_eV": -3.8, "lower_mark_eV": -7.3, "upper_mark_eV": -0.3}, "Si 3p": {"electrons_per_atom": 0.9, "centre_eV": -7.69, "lower_mark_eV": -8.2, "upper_mark_eV": -5.9}, "N 2p": {"electrons_per_atom": 4.2, "centre_eV": -5.62, "lower_mark_eV": -7.9, "upper_mark_eV": -3.8}}, "states_at_the_fermi_level_per_eV_per_atom": 0.48, "mean_states_per_eV_per_atom_in_ranges_from_the_fermi_level": {"−1.5 to 0 eV": 0.28, "−0.3 to 0 eV": 0.42, "0 to 0.3 eV": 0.57, "0 to 1.5 eV": 0.57}, "shares_at_the_fermi_level_percent": {"Ti 3d": 83, "N 2p": 10, "the rest": 7}, "states_at_the_fermi_level_per_eV_per_atom_of_its_element": {"Ti 3d": 0.92, "Si 3p": 0.016, "N 2p": 0.095}}, "structure": {"cell": {"a": 8.403}, "sites": [["Ti", "4a", 0, 0, 0], ["Ti", "24d", 0, 0.25, 0.25], ["Si", "4b", 0.5, 0.5, 0.5], ["N", "8c", 0.25, 0.25, 0.25], ["N", "24e", 0.2688, 0, 0]], "relaxed_in": "r²SCAN", "starting_structure": "an ordered model of a disordered alloy, made by putting other elements into a structure from the Materials Project or the Crystallography Open Database and relaxing it with the learned potential PET-OMat"}, "ground_state": {"method": "r²SCAN", "program": "our DFT code", "energy_above_hull_meV_per_atom": 175, "magnetic_order": "none"}, "notes_on_the_results": {"notes": ["Within 1.5 eV of the Fermi level the density of states, per eV and atom and averaged over about 0.1 eV, is highest (0.92) at +1.40 eV. Within 1.5 eV of the Fermi level it is lowest (0.13) at the lower end of that range."]}, "run_times": {"this_property": ["Our DFT code, r²SCAN single point with density of states (16 atoms, 8×8×8 k-mesh, 14×14×14 k-mesh for the density of states): 7 s on 16 vCPUs (AMD EPYC)."]}}